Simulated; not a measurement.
{"formula": "AgZnBr3", "space_group": "C2/m", "property": "relaxed structure and formation energy", "method": {"name": "r²SCAN+rVV10", "program": "dft", "known_error": "On layered crystals in our tests, it missed measured formation enthalpies by 0.08 eV per atom and volumes by 1.9% on average. Its competing phases and elements may have used any of our builds. Put on one zero, their energies agreed within 0.13 meV per atom in nine of ten, but about one magnetic run in fifty ended in another state."}, "notes": ["A learned potential took the relaxation's first steps, and DFT finished it. No distortion of lower symmetry was looked for, except any that an order of spins or orbitals brings, so the crystal may be unstable against one.", "The hull is built from a list of measured and predicted phases of these elements, in the same method. Most of those were relaxed by a learned potential and then loosely by DFT, which in a few left the potential's cell as it was.", "In our tests the cohesive energies of 22 transition metals missed by 0.4 eV per atom on average, and a compound carries its elements' errors in proportion.", "A label such as Br1 counts that element's sites, in the structure's order.", "The formation energy is relative to fcc Ag, hcp Zn and solid Br₂.", "Our list of phases has no other structure of this formula, so none was compared.", "r²SCAN+rVV10 puts Cu's and Ag's filled d levels too high, so such a compound's gap is typically 1 to 2 eV too narrow, and can close."], "values": {"formation_energy_eV_per_atom": -0.752, "energy_above_hull_meV_per_atom": 29, "cohesive_energy_eV_per_atom": 2.61, "band_gap_eV": 2.27, "gap_is_direct": false, "least_direct_gap_eV": 2.34, "density_g_per_cm3": 4.98, "volume_Å3_per_atom": 27.53, "magnetic_order": "none", "dimensions_of_bonding": 2, "is_polar": false, "nearest_neighbours_Å": {"Zn–Br": 2.39, "Ag–Br": 2.73}, "neighbours": {"Ag": "5 Br (2 at 2.73, 2 at 2.83 and 1 at 2.86 Å) [AgBr₅ square pyramid]", "Zn": "4 Br (1 at 2.39, 2 at 2.42 and 1 at 2.44 Å) [ZnBr₄ tetrahedron]", "Br1": "2 Zn at 2.42 Å (108° apart)", "Br2": "1 Zn at 2.44 Å and 3 Ag (2 at 2.83 and 1 at 2.86 Å)", "Br3": "1 Zn at 2.39 Å and 2 Ag at 2.73 Å"}, "shortest_distances_of_other_pairs_Å": {"Ag–Ag": 3.92, "Zn–Zn": 3.92, "Ag–Zn": 3.98}, "lowest_mixture_of_other_formulas": [{"formula": "ZnBr2", "space_group": "I4_1/acd", "share_of_atoms": 0.6, "formation_energy_eV_per_atom": -1.011, "structure_is_from": "the Materials Project"}, {"formula": "AgBr", "space_group": "Fm-3m", "share_of_atoms": 0.4, "formation_energy_eV_per_atom": -0.436, "structure_is_from": "the Materials Project"}], "energy_above_that_mixture_meV_per_atom": 29}, "structure": {"cell": {"a": 13.205, "b": 3.918, "c": 10.662, "beta": 93.4}, "sites": [["Ag", "4i", 0.1423, 0, 0.3967], ["Zn", "4i", 0.4225, 0, 0.2019], ["Br", "4i", 0.1393, 0, 0.9125], ["Br", "4i", 0.3589, 0, 0.4118], ["Br", "4i", 0.3964, 0, 0.7783]], "relaxed_in": "r²SCAN+rVV10", "before_relaxation": {"source": "a calculated one from the Alexandria database", "space_group": "C2/m", "cell": {"a": 14.105, "b": 3.995, "c": 11.161, "beta": 93.56}, "sites": [["Ag", "4i", 0.1488, 0, 0.3919], ["Zn", "4i", 0.4159, 0, 0.2176], ["Br", "4i", 0.1427, 0, 0.8933], ["Br", "4i", 0.3493, 0, 0.417], ["Br", "4i", 0.4117, 0, 0.7658]]}}, "notes_on_the_results": {"notes": ["Through its 5 Br, Ag shares edges with 4 Ag, and corners with 5 Zn. Through its 4 Br, Zn shares corners with 5 Ag and 2 Zn (Zn–Br–Zn 108°).", "The strongest bonds, judged by their lengths, form layers, and the shortest contact between those is Br–Br at 3.89 Å.", "No moments survive from a start with parallel spins.", "The band gap is indirect, from the zone-boundary point k = (1, 0, 0) to Γ. The least direct gap lies at Γ. Here k is in the reciprocal axes of the conventional cell."]}, "run_times": {"relaxation_and_ground_state": ["The learned potential PET-MAD, first guess at the structure, which DFT may not use (10 atoms): 13 s on 4 vCPUs (Intel Xeon).", "r²SCAN+rVV10 single point (10 atoms, 40 k-points, spin-polarised): 10 s on 4 vCPUs (AMD EPYC).", "r²SCAN+rVV10 relaxation, 2 runs (10 atoms): 5 s (160 k-points, 2 steps) and 9 s (40 k-points, 8 steps) on 16 vCPUs (AMD EPYC).", "r²SCAN+rVV10 single point with band energies (10 atoms, 40 k-points, bands at 60 k-points): 5 s on 16 vCPUs (Intel Xeon).", "r²SCAN+rVV10 single point with band energies (10 atoms, 40 k-points, bands at 10 k-points): 6 s on 4 vCPUs (AMD EPYC).", "Together these used 7.0 vCPU-minutes."]}}